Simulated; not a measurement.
{"formula": "Ba2TiS4", "space_group": "Pnma", "property": "band gap", "method": {"name": "HSE06, without phonons or spin–orbit coupling, but for the values that name the coupling", "program": "dft", "known_error": "In our tests on 150 semiconductors to which it gave 1 to 4 eV, HSE06 missed the measured gap by 0.3 eV on average, and was up to about 1 eV too narrow in ionic ones."}, "caution": "The crystal's structure or ground state is in some doubt; see the notes after the results.", "values": {"band_gap_eV": 2.95, "gap_type": "direct", "valence_top_at": "Γ", "conduction_bottom_at": "Γ", "least_direct_gap_eV": 2.95, "band_gap_with_spin_orbit_eV": 2.95}, "structure": {"cell": {"a": 9.083, "b": 6.815, "c": 12.329}, "sites": [["Ba", "4c", 0.0246, 0.25, 0.1734], ["Ba", "4c", 0.367, 0.25, 0.9168], ["Ti", "4c", 0.2721, 0.25, 0.5737], ["S", "4c", 0.0187, 0.25, 0.9067], ["S", "4c", 0.1927, 0.25, 0.4009], ["S", "8d", 0.1672, 0.5096, 0.6503]], "relaxed_in": "r²SCAN+rVV10", "starting_structure": "a measured one from the Crystallography Open Database"}, "ground_state": {"method": "r²SCAN+rVV10", "program": "dft", "energy_above_hull_meV_per_atom": 0, "band_gap_eV": 2.4, "magnetic_order": "none"}, "notes_on_the_results": {"notes": ["Spin–orbit coupling doesn't change the gap in r²SCAN on this structure, and so is taken not to change HSE06's.", "The remaining notes are on the crystal's structure and ground state.", "Learned potentials relaxed some other structures of this formula and put them higher, and DFT didn't calculate them, so one may still be lower."]}, "run_times": {"this_property": ["HSE06 single point with band energies (28 atoms, 18 k-points, bands at 1 k-point): 36 s on 32 vCPUs (AMD EPYC).", "r²SCAN single point (28 atoms, 18 k-points): 20 s on 4 vCPUs (AMD EPYC).", "r²SCAN single point (28 atoms, 48 k-points): 13 s on 16 vCPUs (AMD EPYC).", "r²SCAN single point with band energies, 2 runs (28 atoms, 18 k-points): 13 s (bands at 19 k-points) and 23 s (bands at 44 k-points) on 16 vCPUs (AMD EPYC).", "r²SCAN+SOC single point with band energies (28 atoms, 18 k-points, with a search for the band edges over many further k-points): 46 s on 16 vCPUs (AMD EPYC).", "Together these used 46 vCPU-minutes.", "Of these, the runs added for a study of the band edges with spin–orbit coupling (methods run: r²SCAN, r²SCAN+SOC) used 27 vCPU-minutes.", "A calculation may also rest on runs that weren't added for it."]}}